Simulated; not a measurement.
{"formula": "CdBi2", "space_group": "I4_122", "property": "orbital make-up of the electronic states", "method": {"name": "r²SCAN+rVV10, with Löwdin's projections of the states", "program": "our DFT code", "known_error": "In our tests on 61 crystals, our DFT code and VASP agreed within 0.05 eV on a centre and 1 point on a share nine times in ten, but another choice of orbitals often changes a share by 10 to 60% of itself, and typically moves a centre by 0.1 eV, or by 0.3 for an early metal's d and 0.7 for a metal's p."}, "notes": ["Our DFT code projects the states on free atoms' orbitals, made orthogonal by Löwdin's method, and our own script averages over energy, so counts and shares are approximate.", "A shell's centre is the mean energy of the middle 80% of its filled states, over all its element's atoms, and its marks are the means around their 10% and 90% points. Its count includes its share of the bonds, so a formally empty shell has one too.", "In our tests against measurement (in arXiv:1505.05245 and arXiv:2007.11150), r²SCAN put the d states of Zn and Cd 1.6 to 3.2 eV too high.", "Energies are from the Fermi level, and states are counted down to −17 eV. A shell may have gaps between its marks, so its centre is a mean and needn't be a level. Weight in a distant band can pull a mark far out, and the centre too.", "Densities of states are of both spins, and are converged to about 5%, except beside narrow peaks and in dips. Those at the Fermi level are averaged over about 0.1 eV, so beside a steep edge they take in its tail.", "The rest of the states lies in shells that aren't named, such as most elements' outer s, or in no orbital, as between the atoms. Most metals' empty p shells aren't projected on, so their neighbours' counts and shares take in part of that weight.", "These states are calculated without spin–orbit coupling, which would split Bi 6p."], "caution": "The crystal's structure or ground state is in some doubt; see the notes after the results.", "structure": {"cell": {"a": 8.838, "c": 5.218}, "sites": [["Cd", "4a", 0, 0, 0], ["Bi", "8f", 0.468, 0.25, 0.125]], "relaxed_in": "r²SCAN+rVV10", "starting_structure": "a guess, made by putting other elements into another crystal's structure, and relaxing or resizing it with learned potentials"}, "values": {"filled_shells": {"Cd 4d": {"electrons_per_atom": 10.0, "centre_eV": -8.73, "lower_mark_eV": -9.0, "upper_mark_eV": -8.4}, "Bi 6s": {"electrons_per_atom": 1.9, "centre_eV": -10.47, "lower_mark_eV": -12.1, "upper_mark_eV": -6.5}, "Bi 6p": {"electrons_per_atom": 3.6, "centre_eV": -2.05, "lower_mark_eV": -5.8, "upper_mark_eV": -0.4}}, "states_at_the_fermi_level_per_eV_per_atom": 0.075, "mean_states_per_eV_per_atom_in_ranges_from_the_fermi_level": {"−1.5 to 0 eV": 0.7, "−0.3 to 0 eV": 0.46, "0 to 0.3 eV": 0.025, "0 to 1.5 eV": 0.23}, "shares_at_the_fermi_level_percent": {"Bi 6p": 86, "Bi 6s": 4, "Cd 4d": 1, "the rest": 9}, "states_at_the_fermi_level_per_eV_per_atom_of_its_element": {"Cd 4d": 0.003, "Bi 6s": 0.004, "Bi 6p": 0.097}}, "ground_state": {"method": "r²SCAN+rVV10", "program": "our DFT code", "energy_above_hull_meV_per_atom": 67, "magnetic_order": "none"}, "notes_on_the_results": {"notes": ["Within 1.5 eV of the Fermi level the density of states, per eV and atom and averaged over about 0.1 eV, is highest (0.91) at −0.40 eV. It stays above half of that from −2.53 to −0.12 eV, which reaches beyond those 1.5 eV. Within 1.5 eV of the Fermi level it is lowest (0.022) at +0.15 eV.", "The remaining notes are on the crystal's structure and ground state.", "Learned potentials relaxed some other structures of this formula and put them higher, and DFT didn't calculate them, so one may still be lower."]}, "run_times": {"this_property": ["Our DFT code, r²SCAN+rVV10 single point with density of states (6 atoms, 8×8×8 k-mesh, 15×15×15 k-mesh for the density of states): 35 s on 16 vCPUs (AMD EPYC)."]}}